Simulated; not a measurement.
{"formula": "CsCuPdF5", "space_group": "Imma", "property": "band gap", "method": {"name": "HSE06, without phonons or spin–orbit coupling", "program": "dft", "known_error": "In our tests on 44 magnetic insulators of 3d metals, HSE06 missed the measured gap, mostly an edge of absorption, by 0.7 eV on average, and was usually too wide."}, "notes": ["Excitations within a partly filled d shell can absorb light far below this gap.", "The remaining notes are on the crystal's structure and ground state.", "r²SCAN can choose the wrong magnetic order, or give one to a crystal that really has none."], "structure": {"cell": {"a": 6.702, "b": 7.313, "c": 10.819}, "sites": [["Cs", "4e", 0, 0.25, 0.6043], ["Cu", "4a", 0, 0, 0], ["Pd", "4c", 0.25, 0.25, 0.25], ["F", "4e", 0, 0.25, 0.944], ["F", "16j", 0.2268, 0.0594, 0.1219]], "relaxed_in": "r²SCAN", "starting_structure": "a calculated one, made by putting other elements into a structure from the Materials Project or the Crystallography Open Database and relaxing it with the learned potential PET-OMat"}, "values": {"band_gap_eV": 2.62, "gap_type": "direct", "valence_top_at": "Γ", "conduction_bottom_at": "Γ", "least_direct_gap_eV": 2.62, "sizes_of_the_largest_moments_within_atomic_spheres_μB": {"Cu": 0.84}}, "ground_state": {"method": "r²SCAN", "program": "dft", "energy_above_hull_meV_per_atom": 12, "band_gap_eV": 0.27, "magnetic_order": "antiferromagnetic"}, "run_times": {"this_property": ["HSE06 single point with band energies, 2 runs (16 atoms, 3×3×3 k-mesh, bands at 4 k-points, spin-polarised): 25 to 64 s each on 16 vCPUs."]}}